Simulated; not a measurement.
{"film": "amorphous InGaZnO₄ (cooled at 3 K/ps)", "defect": "one H in an oxygen vacancy", "method": "Plane-wave PAW DFT in VASP 6.6.1, with the potentials In_d, Ga_d_GW, Zn, O and H, at 450 eV, in a periodic amorphous cell of about 72 metal atoms, made self-consistent at the one k-point (¼, ¼, ¼). Each run begins with a rough one in PBEsol, which in a charged cell gives a BRMIX warning, as it starts from neutral atoms. Every run is a single point at a structure that r²SCAN relaxed in our DFT code, in a cell that a learned potential had quenched. A defect's structure is a minimum from a search about one site. It needn't be the lowest there, nor its charge the stable one. The cell has one defect for about 100 O, and a uniform background cancels any charge. Its O are matched to the perfect film's by the least movement, which also names any vacant site, and a distance from the defect is from the nearest of that site and its H. r²SCAN and LAK are meta-GGAs, and HSE06 is a screened hybrid. A shift is a core electron's binding energy, as XPS sees it, less its element's mean in the perfect cell. An initial-state shift has no hole, and is that of the depth of r²SCAN's 1s level, for the metals too. A shift with the hole comes from the cost in total energy of taking an electron from one atom's O 1s, In 3d, Ga 2p or Zn 2p shell and out of the cell, while the valence electrons relax, without spin, and the atoms and the other core electrons are held. That cost less the 1s level's depth is set against its mean over eight O, or two atoms of that metal, drawn at random from the perfect cell, and the difference is added to the initial-state shift. A defect's cell is aligned with the perfect one on the levels of the half of the atoms that lie furthest from the defect. The atoms described are any hydroxyl's O, the nearest metal to any H on metal and, where electrons are trapped, the nearby metal or pair of metals whose spheres gain most s electrons in r²SCAN. Beside an H, those must also match the metals that hold the electrons in our DFT code. If that leaves no O or no metal, the most changed one is added, which is that within 4 Å whose 1s level the defect moves most, up or down. In, Ga and Zn count as bonded to O within 2.65, 2.35 and 2.5 Å, and to H within 2.45, 2.2 and 2.25, and H to O within 1.3.", "film's_making": "The film is modelled by 8 cubic, periodic and stoichiometric cells of 168 atoms, with no surface and no hydrogen of their own. A learned potential cooled each from a melt, at 3 K/ps from 1,900 to 700 K, at no pressure. r²SCAN relaxed the cells to zero pressure, though a cube keeps a shear stress of about 1 GPa, and aged them: it put a vacancy (neutral, and +2) or a proton at each O, or a hydride beside each metal atom, relaxed, undid that and relaxed again, and kept any form that was over 0.04 eV lower with no O–O or metal–metal bond. A wider search can still find lower ones. A sputtered or ALD film isn't made so, and its structure may differ.", "known_errors": "An initial-state shift can have the wrong sign beside a defect: in our first 450 or so defects, r²SCAN's hole added 0.4 to 1.0 eV at a hydroxyl, and took 0.3 to 1.0 eV from a metal with trapped electrons, 0.2 ± 0.1 from a hydride's metal and 0.1 ± 0.2 from an O beside a vacancy. Beside a charged defect that was alone, with no free carriers, the shifts would be roughly 0.2 eV higher for each positive charge and lower for each negative one, which can be 100% of them, and that isn't added. The few drawn atoms leave the zero of the shifts with a hole unsure by about 0.04 eV, or 8% of a shift of 0.5 eV. In five defects' cells, a cutoff of 600 eV or four k-points moved r²SCAN's shifts by at most 0.01 eV, or 2% of their mean size. Between gases, such shifts were within about 5% of those of PySCF with all electrons, though each metal had only two or three gases. No larger cell was tried, and no second code has repeated a film.", "lab_check": "Against hydroxyls' measured O 1s shifts in eight crystalline hydroxides and oxyhydroxides, r²SCAN's were 14% (0.16 eV) off on average, mostly too small, which passes our bar of 25%. LAK's and HSE06's were 12% off. In amorphous InGaZnO₄, ZnGa₂O₄ and ZnAl₂O₄, seven separations of O 1s from a metal's line, less the same in that metal's own oxide, were 92% (0.23 eV) off in r²SCAN, which misses that bar, though the sources themselves scatter by 0.1 to 0.3 eV. The shifts of metal–metal bonds in GaSe and InSe had the right sign and were 33% too small, but are too few for a test. No shift at a vacancy or a hydride was checked.", "series": "XPS shifts: single H atoms in oxygen vacancies in amorphous InGaZnO₄ (cooled at 3 K/ps)", "cell": {"name": "cell 4, site 151", "atoms_with_no_defect": "In24 Ga24 Zn24 O96", "side_Å": 12.76, "film's_density_g/cm³": 5.88}, "charge": "+1", "hydrogen_is": "H on metal", "metals_about_the_vacant_site_in_the_perfect_film": "Ga2Zn", "atoms_within_4_Å_of_the_defect_or_described_below,_by_their_numbers_in_this_cell,_xyz_in_Å": "the vacant site: 0.36 3.98 1.89; H 167: 0.00 0.00 0.00; O 106: -0.86 4.80 2.34; Zn 60: -0.18 1.15 1.27; Ga 26: -0.44 3.39 3.42; Ga 41: -1.07 4.19 0.57; In 22: -0.93 -1.65 0.47; O 111: -0.13 2.75 -0.03; Zn 58: 2.14 -0.42 0.90; O 96: 1.10 2.53 3.81; O 159: -1.78 -1.00 -1.57; O 129: -0.55 -0.56 2.46; O 142: 1.23 -2.18 0.90; Zn 48: 1.58 5.75 0.31; O 76: -1.41 2.02 2.61; O 143: 2.90 4.65 1.09; O 103: 0.86 0.88 -2.50; O 118: 1.86 1.44 1.49; O 163: -0.37 5.71 -0.18; Ga 45: 0.77 2.45 -1.61; Zn 63: 3.05 2.78 0.73; O 117: -3.04 0.80 0.45; Ga 27: -2.89 0.57 -1.42; O 77: 3.25 -0.41 -0.65; In 6: -0.41 -0.78 -3.28; O 102: -0.51 4.02 5.19; O 80: -2.90 4.02 0.66; O 110: 1.04 -2.24 -2.64; O 121: 1.29 -5.33 1.16; Ga 34: 2.29 1.19 3.34; In 5: -2.98 5.40 2.57; Zn 59: 2.72 -1.97 -1.61; O 158: -0.90 -3.61 -0.60; O 91: -2.87 -2.09 1.27; In 2: 0.89 -2.08 3.02; O 119: 2.55 -0.63 2.95; In 1: -0.69 -5.03 1.05", "atoms": [{"line": "O 1s of atom 106", "is": "the most changed O within 4 Å", "neighbours_(and_how_many_O_each_metal_has)": "Ga at 1.82 Å (4 O), Ga at 1.88 Å (4 O), In at 2.22 Å (6 O)", "from_the_defect_Å": 1.54, "in_the_perfect_film": "In at 2.06 Å (6 O), In at 2.09 Å (5 O), In at 2.13 Å (6 O)", "moved_from_there_Å": 1.46, "initial-state_shift_in_r²SCAN_eV": 0.51, "of_which_the_change_from_the_perfect_film_eV": 1.23, "shift_with_the_hole_eV": {"r²SCAN": 0.6, "LAK": 0.62, "HSE06": 0.62}}, {"line": "Zn 2p of atom 60", "is": "the nearest metal to an H on metal", "neighbours": "O at 2.02, 2.06, 2.07 and 2.12 Å; H at 1.72 Å; nearest metal Zn at 2.82 Å", "from_the_defect_Å": 1.72, "in_the_perfect_film": "O at 1.97, 1.97, 2.02 and 2.02 Å; nearest metal Ga at 2.92 Å", "moved_from_there_Å": 0.16, "initial-state_shift_in_r²SCAN_eV": 0.2, "of_which_the_change_from_the_perfect_film_eV": -0.18, "shift_with_the_hole_eV": {"r²SCAN": -0.08, "LAK": -0.12, "HSE06": -0.12}}], "other_atoms_within_4_Å": {"columns": "the atom (and its neighbours), its distance from the defect in Å, its initial-state shift in r²SCAN, and the change in that from the perfect film, in eV", "rows": ["Ga 26 (4 O) 1.83 0.34 0.41", "Ga 41 (4 O) 1.95 0.28 0.11", "In 22 (5 O and 1 H, was 6 O) 1.96 0.44 0.20", "O 111 (Ga2Zn) 2.33 0.41 -0.03", "Zn 58 (4 O) 2.36 0.04 -0.27", "O 96 (Ga3) 2.52 0.26 -0.09", "O 159 (In3Ga, was In2Ga) 2.58 0.18 0.13", "O 129 (In3Zn) 2.58 -0.46 -0.62", "O 142 (In3Zn) 2.66 -0.12 -0.25", "Zn 48 (4 O) 2.67 -0.12 0.26", "O 76 (InGaZn2) 2.74 0.29 0.10", "O 143 (GaZn2) 2.74 -0.07 0.20", "O 103 (InGaZn) 2.79 -0.21 0.14", "O 118 (GaZn3) 2.79 -0.02 -0.33", "O 163 (InGa2Zn) 2.79 0.44 0.46", "Ga 45 (4 O) 3.03 0.38 0.20", "Zn 63 (4 O) 3.16 0.01 0.02", "O 117 (Ga2Zn) 3.18 0.00 -0.02", "Ga 27 (4 O) 3.27 0.05 0.04", "O 77 (InZn3) 3.34 0.32 -0.06", "In 6 (6 O) 3.40 -0.13 0.03", "O 102 (In2Ga2, was In2Ga) 3.41 0.48 0.42", "O 80 (In2GaZn) 3.48 0.34 -0.14", "O 110 (In2Zn2) 3.62 -0.09 0.10", "O 121 (In2Zn) 3.64 -0.47 0.18", "Ga 34 (5 O) 3.70 0.17 -0.16", "In 5 (6 O) 3.70 0.17 0.19", "Zn 59 (4 O) 3.73 0.03 -0.05", "O 158 (In3Zn) 3.77 0.49 0.04", "O 91 (In2Ga) 3.77 -0.14 0.06", "In 2 (6 O) 3.77 -0.27 -0.41", "O 119 (In2GaZn) 3.94 0.07 -0.29", "In 1 (5 O, was 6 O) 3.98 0.07 0.56"]}, "initial-state_shifts_in_r²SCAN_of_the_cell's_95_O": {"mean_change_from_the_perfect_film_of_the_20_within_4_Å_eV": 0.06, "greatest_eV": {"here": 1.01, "at_the_same_sites_in_the_perfect_film": 0.93}, "number_over_+0.8_eV": {"here": 1, "at_the_same_sites_in_the_perfect_film": 2}}, "rough_addition_to_the_shifts_beside_the_defect_if_it_were_alone,_with_no_background_or_free_carriers,_as_a_point_charge_in_the_film's_calculated_static_permittivity_eV": 0.21, "mean_seconds_for_one_hole_on_16_vCPUs,_with_the_last_two_starting_from_r²SCAN's_orbitals": {"the start in PBEsol": 241, "r²SCAN": 424, "LAK": 420, "HSE06": 3005}, "run_times": ["r²SCAN ground state, with core levels and field gradients, in VASP, 2 runs (168 atoms): 448 to 926 s each on 16 vCPUs (AMD EPYC, Intel Xeon).", "single points with a core hole in r²SCAN, then LAK, then HSE06, in VASP, 2 runs (168 atoms): 3,943 to 4,242 s each on 16 vCPUs (AMD EPYC).", "LAK ground state, with core levels and field gradients, in VASP (168 atoms): 723 s on 16 vCPUs (AMD EPYC).", "HSE06 ground state, with core levels and field gradients, in VASP (168 atoms): 4,062 s on 16 vCPUs (Intel Xeon)."]}